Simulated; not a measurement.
{"formula": "CaAg2Ga5", "space_group": "Immm", "property": "plasma frequency and Fermi velocity", "method": {"name": "r²SCAN", "program": "The DFT code and BoltzTraP2 26.3.1", "known_error": "In our tests on 28 metals, its plasma frequencies missed the measured ones by 13% in the median and were mostly too high, most of all in the magnets Fe and FeSn, at 1.7 and 2.6 times the measured."}, "notes": ["BoltzTraP2 interpolated the bands from 560 irreducible k-points. The sums over the Fermi surface are at 300 K, without spin–orbit coupling. The plasma frequency is Drude's, unscreened. All electrons are taken to have one mean free path λ, which isn't calculated. Correlations that make electrons heavier are left out."], "structure": {"cell": {"a": 4.002, "b": 7.271, "c": 10.656}, "sites": [["Ca", "2a", 0, 0, 0], ["Ag", "4j", 0.5, 0, 0.2408], ["Ga", "2d", 0.5, 0, 0.5], ["Ga", "8l", 0, 0.187, 0.3715]], "relaxed_in": "r²SCAN", "starting_structure": "a calculated one from the Alexandria database"}, "values": {"plasma_frequency_eV": 5.18, "rms_fermi_velocity_1e5_m_per_s": 8.95, "resistivity_times_mean_free_path_1e-16_ohm_m2": 17.0, "lowest_plasma_frequency_eV": 4.72, "highest_plasma_frequency_eV": 5.86, "resistivity_times_mean_free_path_along_best_axis_1e-16_ohm_m2": 13.7, "resistivity_times_mean_free_path_along_worst_axis_1e-16_ohm_m2": 20.0}, "ground_state": {"method": "r²SCAN", "program": "dft", "energy_above_hull_meV_per_atom": 90, "magnetic_order": "none"}, "notes_on_the_results": {"notes": ["The plasma frequency is 5.86 eV along a, 4.87 along b and 4.72 along c, with a root mean square of 5.18. On their own k-mesh, these sums have 0.25 states per eV and atom at the Fermi level.", "The resistivity times λ is 13.7 × 10⁻¹⁶ Ω m² along a, 18.9 along b and 20.0 along c, with a harmonic mean of 17.0."]}, "run_times": {"this_property": ["r²SCAN single point with band energies (8 atoms, 288 k-points, bands at 98 k-points): 32 s on 4 vCPUs (Intel Xeon).", "r²SCAN single point with band energies, 4 runs (8 atoms, 288 k-points): from 16 s (bands at 320 k-points) to 25 s (bands at 244 k-points) on 16 vCPUs (Intel Xeon), summing to 77 s.", "BoltzTraP2, band interpolation and Boltzmann transport, 3 runs (8 atoms, 4 bands): from 8 s (98 irreducible k-points) to 12 s (560 irreducible k-points) on 4 vCPUs (AMD EPYC), summing to 28 s.", "Together these used 25 vCPU-minutes."]}}